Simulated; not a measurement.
{"formula": "AgSi23", "space_group": "Pm-3n", "property": "Bader charges", "method": {"name": "r²SCAN, with Bader's analysis of the density", "program": "our DFT code", "known_error": "In our tests on over 100 crystals, our DFT code's and VASP's mean charges of an element differed by 0.01 e in the median, and by about 0.3 e at most, in perchlorates, where our DFT code's match a calculation with all the electrons."}, "notes": ["A Bader charge is not an oxidation state: in a salt it's usually smaller, and in an alloy it also counts how the atoms share the space.", "Our own script averages the atoms' charges, and gives any maximum of the density on a bond between two like atoms of a non-metal or metalloid to those atoms.", "Electrons between the atoms, as in an electride, count as an atom's unless the density has a maximum there."], "values": {"mean_charges_e": {"Ag": 0.17, "Si": -0.01}, "mean_basin_volumes_Å3": {"Ag": 20.5, "Si": 21.2}}, "structure": {"cell": {"a": 10.19}, "sites": [["Ag", "2a", 0, 0, 0], ["Si", "6c", 0.25, 0, 0.5], ["Si", "16i", 0.1828, 0.1828, 0.1828], ["Si", "24k", 0, 0.3083, 0.1169]], "relaxed_in": "r²SCAN", "starting_structure": "a calculated one from the Alexandria database"}, "ground_state": {"method": "r²SCAN", "program": "our DFT code", "energy_above_hull_meV_per_atom": 136, "magnetic_order": "none"}, "notes_on_the_results": {"notes": ["The basins leave out 4% of the cell, where the density is under 0.001 electrons per bohr³.", "The remaining notes are on the crystal's structure and ground state.", "The ground state's Fermi level lies about 0.5 eV above a gap of about 0.4 eV, with 2 electrons between them for every 48 atoms."]}, "run_times": {"this_property": ["Our DFT code, r²SCAN single point with Bader charges (48 atoms, 5×5×5 k-mesh): 22 s on 16 vCPUs (Intel Xeon)."]}}